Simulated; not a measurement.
{"formula": "Ti2PdAu", "space_group": "P4/mmm", "property": "plasma frequency and Fermi velocity", "method": {"name": "r²SCAN", "program": "The DFT code and BoltzTraP2 26.3.1", "known_error": "In our tests on 28 metals, its plasma frequencies missed the measured ones by 13% in the median and were mostly too high, most of all in the magnets Fe and FeSn, at 1.7 and 2.6 times the measured."}, "notes": ["BoltzTraP2 interpolated the bands from 999 irreducible k-points. The sums over the Fermi surface are at 300 K, without spin–orbit coupling. The plasma frequency is Drude's, unscreened. All electrons are taken to have one mean free path λ, which isn't calculated. Correlations that make electrons heavier are left out.", "These are the figures of the magnetic order that is given, and can change much with that order.", "The remaining notes are on the crystal's structure and ground state.", "r²SCAN can give a metal moments that are too large, or that the real one lacks, and can choose the wrong order."], "structure": {"cell": {"a": 4.009, "c": 3.998}, "sites": [["Ti", "2e", 0, 0.5, 0.5], ["Pd", "1a", 0, 0, 0], ["Au", "1c", 0.5, 0.5, 0]], "relaxed_in": "r²SCAN", "starting_structure": "a calculated one from the Alexandria database"}, "values": {"plasma_frequency_eV": 4.94, "rms_fermi_velocity_1e5_m_per_s": 4.34, "resistivity_times_mean_free_path_1e-16_ohm_m2": 9.28, "lowest_plasma_frequency_eV": 4.86, "highest_plasma_frequency_eV": 5.08, "resistivity_times_mean_free_path_along_best_axis_1e-16_ohm_m2": 9.26, "resistivity_times_mean_free_path_along_worst_axis_1e-16_ohm_m2": 9.34}, "ground_state": {"method": "r²SCAN", "program": "dft", "energy_above_hull_meV_per_atom": 45, "magnetic_order": "antiferromagnetic"}, "notes_on_the_results": {"notes": ["The plasma frequency is 4.86 eV in the ab plane and 5.08 along c, with a root mean square of 4.94. On their own k-mesh, these sums have 0.80 states per eV and atom at the Fermi level.", "The resistivity times λ is 9.26 × 10⁻¹⁶ Ω m² in the ab plane and 9.34 along c, with a harmonic mean of 9.28."]}, "run_times": {"this_property": ["r²SCAN single point with band energies, 8 runs (8 atoms, 1,728 k-points, spin-polarised): from 21 s (bands at 65 k-points) to 45 s (bands at 500 k-points) on 16 vCPUs (AMD EPYC), summing to 4.0 min.", "BoltzTraP2, band interpolation and Boltzmann transport, 4 runs (8 atoms, 14 bands): from 8 s (160 irreducible k-points) to 14 s (999 irreducible k-points) on 4 vCPUs (Intel Xeon), summing to 41 s.", "Together these used 66 vCPU-minutes."]}}